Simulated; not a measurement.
{"formula": "CsCaZrF7", "space_group": "Cmcm", "property": "relaxed structure and formation energy", "method": {"name": "r²SCAN", "program": "dft", "known_error": "On oxides and halides in our tests, it missed measured formation enthalpies by 0.07 eV per atom and volumes by 1% on average. Its competing phases and elements may have used any of our builds. Put on one zero, their energies agreed within 0.13 meV per atom in nine of ten, but about one magnetic run in fifty ended in another state."}, "notes": ["A learned potential took the relaxation's first steps, and DFT finished it. No distortion of lower symmetry was looked for, except any that an order of spins or orbitals brings, so the crystal may be unstable against one.", "The hull is built from a list of measured and predicted phases of these elements, in the same method. Most of those were relaxed by a learned potential and then loosely by DFT, which in a few left the potential's cell as it was.", "In our tests the cohesive energies of 22 transition metals missed by 0.4 eV per atom on average, and a compound carries its elements' errors in proportion.", "A label such as F1 counts that element's sites, in the structure's order.", "The formation energy is relative to bcc Cs, fcc Ca, ω-Zr (lower in r²SCAN than its usual form) and F₂ molecules.", "Our list of phases has no other structure of this formula, so none was compared.", "The gap of a halide in r²SCAN is typically 25 to 35% too narrow, by our tests."], "structure": {"cell": {"a": 6.886, "b": 11.402, "c": 8.632}, "sites": [["Cs", "4a", 0, 0, 0], ["Ca", "4c", 0, 0.3099, 0.25], ["Zr", "4c", 0, 0.692, 0.25], ["F", "4c", 0, 0.5116, 0.25], ["F", "8f", 0, 0.301, 0.5146], ["F", "8g", 0.1758, 0.8435, 0.25], ["F", "8g", 0.2067, 0.1442, 0.25]], "relaxed_in": "r²SCAN", "before_relaxation": {"source": "a guess, made by putting other elements into another crystal's structure, and relaxing or resizing it with learned potentials", "space_group": "Cmcm", "cell": {"a": 6.877, "b": 11.418, "c": 8.634}, "sites": [["Cs", "4a", 0, 0, 0], ["Ca", "4c", 0, 0.3107, 0.25], ["Zr", "4c", 0, 0.6933, 0.25], ["F", "4c", 0, 0.513, 0.25], ["F", "8f", 0, 0.2996, 0.5148], ["F", "8g", 0.176, 0.8449, 0.25], ["F", "8g", 0.2066, 0.1456, 0.25]]}}, "values": {"formation_energy_eV_per_atom": -3.971, "energy_above_hull_meV_per_atom": 0, "cohesive_energy_eV_per_atom": 5.43, "band_gap_eV": 6.82, "gap_is_direct": true, "least_direct_gap_eV": 6.82, "density_g_per_cm3": 3.89, "volume_Å3_per_atom": 16.94, "magnetic_order": "none", "dimensions_of_bonding": 3, "is_polar": false, "nearest_neighbours_Å": {"Zr–F": 2.03, "Ca–F": 2.27, "Cs–F": 3.05}, "neighbours": {"Cs": "10 F (4 at 3.05, 4 at 3.06 and 2 at 3.43 Å) [8 more F at 4.07 to 4.13 Å]", "Ca": "7 F at 2.27 to 2.37 Å [CaF₇ pentagonal bipyramid]", "Zr": "7 F at 2.03 to 2.11 Å [ZrF₇ pentagonal bipyramid]", "F1": "1 Zr at 2.06 Å and 1 Ca at 2.30 Å", "F2": "1 Zr at 2.03 Å, 1 Ca at 2.29 Å and 1 Cs at 3.43 Å", "F3 and F4": "1 Zr at 2.09 to 2.11 Å, 1 Ca at 2.27 to 2.37 Å and 2 Cs at 3.05 to 3.06 Å"}, "shortest_distances_of_other_pairs_Å": {"Ca–Zr": 3.7}, "lowest_mixture_of_other_formulas": [{"formula": "CsZrF5", "space_group": "Cmce", "share_of_atoms": 0.7, "formation_energy_eV_per_atom": -3.848, "structure_is_by_analogy": true}, {"formula": "CaF2", "space_group": "Fm-3m", "share_of_atoms": 0.3, "formation_energy_eV_per_atom": -4.245, "structure_is_from": "the Materials Project"}], "energy_above_that_mixture_meV_per_atom": -4}, "notes_on_the_results": {"notes": ["Through its 7 F, Ca shares edges with 2 Zr, and corners with 3 Zr. Through its 7 F, Zr shares edges with 2 Ca, and corners with 3 Ca. That count leaves out Cs.", "The relaxed crystal is itself among the listed phases, one built by analogy with a form of RbCaZrF₇.", "No moments survive from a start with parallel spins.", "The band gap is direct, at the zone-boundary point k = (0, 1, 0). Here k is in the reciprocal axes of the conventional cell."]}, "run_times": {"relaxation_and_ground_state": ["The learned potential PET-MAD, first guess at the structure, which DFT may not use (20 atoms): 11 s on 4 vCPUs (Intel Xeon).", "r²SCAN single point (20 atoms, 36 k-points, spin-polarised): 20 s on 4 vCPUs (Intel Xeon).", "r²SCAN single point (20 atoms, 144 k-points): 10 s on 16 vCPUs (Intel Xeon).", "r²SCAN relaxation (20 atoms, 36 k-points, 5 steps): 7 s on 16 vCPUs (AMD EPYC).", "r²SCAN single point with band energies (20 atoms, 36 k-points, bands at 52 k-points): 10 s on 16 vCPUs (AMD EPYC).", "r²SCAN single point with band energies (20 atoms, 36 k-points, bands at 4 k-points): 11 s on 4 vCPUs (Intel Xeon).", "Together these used 10 vCPU-minutes."]}}